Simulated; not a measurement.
{"formula": "Hf4CoSi", "space_group": "I422", "property": "altermagnetism and spin splitting", "method": {"name": "r²SCAN", "program": "dft", "known_error": "Its classing of a given order agreed with a second analysis for all 137 antiferromagnets in our tests, so it is as sure as the calculated order and structure."}, "notes": ["In the calculated order, spins are opposed in half of the Co–Co pairs at 5.26 Å and in all at 5.33 Å. The real crystal's pattern can be another.", "The values leave out spin–orbit coupling.", "The remaining notes are on the crystal's structure and ground state.", "r²SCAN puts the magnetic metals Cr, Fe and Co too low in energy beside many of their compounds, so one that has been made can seem unstable, most of all where that element is among its competing phases.", "r²SCAN can give a metal moments that are too large, or that the real one lacks, and can choose the wrong order."], "structure": {"cell": {"a": 6.414, "c": 5.334}, "sites": [["Hf", "8j", 0.1628, 0.6628, 0.25], ["Co", "2a", 0, 0, 0], ["Si", "2b", 0, 0, 0.5]], "relaxed_in": "r²SCAN", "starting_structure": "a calculated one from the Open Quantum Materials Database"}, "values": {"is_altermagnet": false, "largest_spin_moment_within_a_sphere_μB": 1.19}, "ground_state": {"method": "r²SCAN", "program": "dft", "energy_above_hull_meV_per_atom": 82, "magnetic_order": "antiferromagnetic"}, "notes_on_the_results": {"notes": ["It isn't an altermagnet, since a translation takes one spin's atoms to the other's, which makes the two spins' bands the same at every k-point. None of the orders that were searched is one."]}}